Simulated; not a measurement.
{"property": "adsorption energy", "adsorbate": "MeSH", "adsorbate_name": "methanethiol", "adsorbate_formula": "CH4S", "surface": "bare TiN(100)", "series": ["Adsorption of H2S and the thiols, RSH, on bare TiN(100), changing the group R", "Adsorption of MeSH on the bare (100) faces of cubic nitrides and carbides, changing the compound", "Adsorption of MeSH on the metals, nitrides and oxides that meet in selective deposition, changing the surface"], "definition": "The energy of the slab with one adsorbate, less those of the relaxed clean slab and the free adsorbate, so that a negative one means binding. It has no zero-point, thermal or spin–orbit term.", "method": "Plane-wave PAW DFT, with a dipole correction and Gaussian smearing of 0.2 eV, extrapolated to none. r²SCAN+rVV10 relaxed the slabs at a cutoff of 570 eV with a shifted 2×2 mesh, and their energies are single points with a Γ-centred 3×3 mesh. rev-vdW-DF2, vdW-DF2 and RPBE each relaxed the lowest structure and its references again, with no search of its own (so a looser form may be lower in it) and with the slab scaled to its own lattice, at 510 eV (570 for vdW-DF2). The free adsorbate is in a box, at Γ with 0.01 eV of smearing. The DFT code's cutoffs are the middle of a smooth edge, and its single points have its search for lower electronic states. The slab's runs have no spin.", "slab": "The slab was cut from the bulk crystal, with 4 atomic layers. The lowest 2 are held at the bulk's places. Its cell has 52 Ti and 52 N, and one adsorbate on one side, which is 0.86 per nm².", "search": "The learned potential PET-MAD with D3 and another learned potential proposed poses from 208 starts and 48 further moves. DFT took a few steps in 10 trials, and went on to relax 4. The search was for the whole molecule, and didn't look for its reactions, whose products may lie much lower. Starts were put in contact, so a barrier may lie between the gas and a structure here.", "known_errors": "Against 5 measured energies of small molecules on RuO₂, IrO₂ and TiN, r²SCAN+rVV10 failed our check. It missed them by 0.47 eV on average (41% of their mean), mostly binding too strongly. The other methods' errors in the energies were 31% in rev-vdW-DF2, 17% in vdW-DF2 and 36% in RPBE. None of those adsorbates had S. Against the RPA on its own structures, on Cu, Ru, Mo and TiN, r²SCAN+rVV10 bound molecules more strongly by 0.42 eV on average (44%, in 38 cases), and atoms and radicals by 0.45 eV (12%, in 17). rev-vdW-DF2 did so by 21% and 13%. In 70 random cases, two searches that were at least as thorough as this one differed by over 0.05 eV in five (by up to 1.2 eV, or about 50%), and in a sixth only one of them found a minimum with the molecule whole. So a lower structure is missed in a few per cent or more. In 25 cases, 1.3 to 2 times the area moved the energy by 0.02 eV on average (1%), and 0.19 at most. On ten metallic faces two more held layers moved CO's and O's energies by 0.06 eV on average (2%), and by 0.13 at most. ", "adsorption_energy_eV": {"r²SCAN+rVV10": -0.8, "rev-vdW-DF2": -0.72, "vdW-DF2": -0.6, "RPBE": -0.13}, "agreement": "The 4 functionals agree on the sign. They span 0.67 eV, or 84% of r²SCAN+rVV10's value.", "in_r²SCAN+rVV10": {"geometry": {"about": "A bond here is a distance within 0.4 Å of the sum of two covalent radii, or 0.3 Å with H.", "binding": "Its S is bonded to 1 Ti of the surface.", "bonds_to_the_surface": {"adsorbate S (which had bonds to 1 C and 1 H) to surface Ti (which had 5 N among its neighbours)": {"ang": [2.66], "bond_index_ICOBI": [0.31]}}, "height_of_its_lowest_S_over_the_outermost_N_and_Ti_ang": 2.66, "its_most_changed_bonds_free_and_adsorbed_ang": {"S–H": [[1.342, 1.348]], "C–H": [[1.087, 1.091], [1.088, 1.09], [1.088, 1.088]], "S–C": [[1.813, 1.814]]}, "angles_free_and_adsorbed_deg": {"at its bonded S": [[97.0], [97.1]]}, "largest_move_in_the_slab_but_for_H_ang": {"Ti": 0.07}, "shortest_distance_to_its_periodic_images_ang": 7.5}, "parts_of_the_energy_eV": {"straining_the_slab": 0.05, "straining_the_adsorbate": 0.0, "joining_the_two_in_those_shapes": -0.85}, "rVV10's_term_within_the_whole_eV": -0.27, "bader_charges_e": {"net_on_the_adsorbate's_atoms": -0.01, "at_its_closest_bonds_before_and_after": {"adsorbate S (which had bonds to 1 C and 1 H)": [0.02, -0.02], "surface Ti (which had 5 N among its neighbours)": [1.84, 1.85]}}, "dipole_of_the_free_adsorbate_debye": 1.59, "work_function_clean_and_covered_eV": [2.78, 2.43], "d_band_centre_of_the_clean_site_from_the_fermi_level_eV": {"Ti": 0.83}, "vibrations": {"about": "Harmonic and unscaled. The slab is fixed but for atoms bonded to the adsorbate (unless 6.5 or more times as heavy as their partner), so some modes are partly the slab's. The zero-point change is with all of it fixed. The adsorbed list has only modes with over 12% of their kinetic energy on the adsorbate. Modes against the surface are rough, and those under 100 cm⁻¹ aren't listed.", "free_per_cm": [3139, 3135, 3045, 2685, 1483, 1469, 1348, 1098, 976, 801, 710, 241], "adsorbed_per_cm": [3134, 3114, 3019, 2612, 1475, 1455, 1322, 1081, 965, 789, 697, 438, 188, 171, 134], "change_of_zero_point_energy_on_adsorption_eV": 0.04}, "structure": {"about": "In Å, from the slab's nearest atom, with z along the outward normal.", "cell_ang": [[10.77, 0.0, 0.0], [0.0, 10.77, 0.0], [0.0, 0.0, 27.0]], "adsorbate": ["C 1.43 -1.02 3.14", "S 0.05 0.05 2.66", "H 1.36 -1.97 2.61", "H 2.33 -0.49 2.85", "H 1.44 -1.18 4.22", "H -0.94 -0.80 2.96"], "nearest_atoms_of_the_slab": ["Ti 0.00 0.00 0.00", "N 0.42 -2.09 0.07", "N 2.09 0.41 0.08", "Ti 2.49 -1.67 -0.08", "N -2.08 -0.42 0.08", "N -0.42 2.08 0.07", "N 2.90 -3.73 0.08", "Ti 0.83 -4.15 -0.08", "Ti -1.66 -2.50 -0.07", "N 4.56 -1.25 0.09", "Ti 4.14 0.83 -0.08"]}}, "as_the_other_functionals_relaxed_it": {"rev-vdW-DF2": {"lattice_longer_by_percent": 0.1, "bond_from_its_S_to_Ti_ang": 2.66}, "vdW-DF2": {"lattice_longer_by_percent": 2.5, "bond_from_its_S_to_Ti_ang": 2.78}, "RPBE": {"lattice_longer_by_percent": 1.2, "bond_from_its_S_to_Ti_ang": 2.88}}, "orbital_levels_from_the_vacuum_eV": {"about": "An empty level within 1.2 eV of the vacuum is left out.", "r²SCAN+rVV10": {"free_adsorbate": {"highest_filled": -5.79}}}, "runs_below": "They are those on the slab with its adsorbate, and any that ran out of memory. The references' had like inputs, and are left out with their warnings. The first steps were stopped after six on purpose, which the DFT code can call a failure.", "run_times": ["relaxations with a learned potential, and not DFT (110 atoms): 21 s on one shared H100.", "search for poses with the learned potential PET-MAD-S 1.6.0 and D3 (110 atoms): 1,326 s on 16 vCPUs (AMD EPYC).", "r²SCAN+rVV10 first steps from several poses in the DFT code, 3 runs (110 atoms): 452 to 1,114 s each on 8 vCPUs (AMD EPYC).", "r²SCAN+rVV10 relaxation, 3 runs (110 atoms): 278 to 1,293 s each on 8 vCPUs (AMD EPYC).", "r²SCAN+rVV10 forces at displaced structures, for vibrations, in the DFT code (110 atoms): 3,363 s on 8 vCPUs (AMD EPYC).", "r²SCAN+rVV10 single point (110 atoms): 508 s on 16 vCPUs (AMD EPYC).", "run in the DFT code that needed more memory: 362 s on 8 vCPUs (AMD EPYC).", "rev-vdW-DF2 relaxation (110 atoms): 488 s on 8 vCPUs (AMD EPYC).", "rev-vdW-DF2 single point (110 atoms): 75 s on 16 vCPUs (AMD EPYC).", "vdW-DF2 relaxation (110 atoms): 257 s on 8 vCPUs (AMD EPYC).", "vdW-DF2 single point (110 atoms): 85 s on 16 vCPUs (AMD EPYC).", "RPBE relaxation (110 atoms): 240 s on 8 vCPUs (AMD EPYC).", "RPBE single point (110 atoms): 90 s on 16 vCPUs (AMD EPYC)."]}